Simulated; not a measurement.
{"formula": "Sr2CdUS5", "space_group": "Cmc2_1", "property": "relaxed structure and formation energy", "method": {"name": "r²SCAN+rVV10", "program": "dft", "known_error": "On compounds of Pa to Cm in our tests, with or without rVV10, it missed over 50 measured formation enthalpies by 0.07 to 0.08 eV per atom and 147 volumes by 2.2% on average. Its competing phases and elements may have used any of our builds. Put on one zero, their energies agreed within 0.13 meV per atom in nine of ten, but about one magnetic run in fifty ended in another state."}, "notes": ["A learned potential took the relaxation's first steps, and DFT finished it. No distortion of lower symmetry was looked for, except any that an order of spins or orbitals brings, so the crystal may be unstable against one.", "The hull is built from a list of measured and predicted phases of these elements, in the same method. Most of those were relaxed by a learned potential and then loosely by DFT, which in a few left the potential's cell as it was.", "In our tests the cohesive energies of Th to Cm missed by up to 1 eV per atom.", "A label such as Sr1 counts that element's sites, in the structure's order.", "Our list of phases has no other structure of this formula, so none was compared.", "A partly filled 5f shell has several states in r²SCAN, and a calculation can end in one that is up to 0.1 eV per atom above the lowest, with another gap and another ranking of the magnetic orders.", "The moments on uranium are the spins alone, without the orbital moment, which opposes the spin and is usually as large or larger. The real moments on uranium, and their order, may be quite different, or they may vanish.", "Uranium has no stable isotope, so this crystal is radioactive.", "r²SCAN+rVV10 can choose the wrong magnetic order, or give one to a crystal that really has none."], "caution": "Some of these results are doubtful; see the notes after them.", "values": {"formation_energy_eV_per_atom": -1.869, "energy_above_hull_meV_per_atom": 31, "cohesive_energy_eV_per_atom": 4.83, "band_gap_eV": 0.47, "gap_is_direct": false, "least_direct_gap_eV": 0.62, "density_g_per_cm3": 5.16, "volume_Å3_per_atom": 24.54, "magnetic_order": "ferromagnetic", "kind_of_order_is_decided_in_this_method": true, "net_moment_μB_per_formula_unit": 2.0, "dimensions_of_bonding": 3, "is_polar": true, "nearest_neighbours_Å": {"Cd–S": 2.43, "U–S": 2.65, "Sr–S": 2.98}, "neighbours": {"Sr1": "8 S at 2.98 to 3.46 Å", "Sr2": "8 S at 2.98 to 3.28 Å", "Cd": "5 S (3 at 2.43 to 2.50 and 2 at 2.94 to 2.96 Å) [distorted CdS₅ trigonal bipyramid]", "U": "6 S at 2.65 to 2.75 Å [US₆ octahedron, angles 83 to 97°]", "S1": "2 Cd at 2.50 Å, 1 U at 2.69 Å and 2 Sr at 3.20 and 3.28 Å", "S2": "2 U at 2.74 Å (97° apart) and 3 Sr (1 at 3.05 and 2 at 3.17 Å)", "S3": "2 U at 2.75 Å, 1 Cd at 2.94 Å and 3 Sr (1 at 3.15 and 2 at 3.46 Å)", "S4": "1 U at 2.65 Å, 1 Cd at 2.96 Å and 4 Sr (2 at 3.13 and 2 at 3.19 Å)", "S5": "1 Cd at 2.43 Å and 4 Sr at 2.98 Å"}, "shortest_distances_of_other_pairs_Å": {"Cd–U": 3.73, "Sr–Cd": 3.92, "Sr–U": 3.94}, "lowest_mixture_of_other_formulas": [{"formula": "SrU2S5", "space_group": "P2_1/c", "share_of_atoms": 0.444, "formation_energy_eV_per_atom": -2.016, "structure_is_from": "the Materials Project"}, {"formula": "SrS", "space_group": "Fm-3m", "share_of_atoms": 0.333, "formation_energy_eV_per_atom": -2.489, "structure_is_from": "the Materials Project"}, {"formula": "CdS", "space_group": "P6_3mc", "share_of_atoms": 0.222, "formation_energy_eV_per_atom": -0.786, "structure_is_from": "the Materials Project"}], "energy_above_that_mixture_meV_per_atom": 31}, "structure": {"cell": {"a": 4.101, "b": 17.154, "c": 12.559}, "sites": [["Sr", "4a", 0, 0.1057, 0], ["Sr", "4a", 0, 0.1275, 0.3782], ["Cd", "4a", 0, 0.4653, 0.2303], ["U", "4a", 0, 0.2111, 0.6705], ["S", "4a", 0, 0.0582, 0.6217], ["S", "4a", 0, 0.2827, 0.0265], ["S", "4a", 0, 0.305, 0.3143], ["S", "4a", 0, 0.3653, 0.6836], ["S", "4a", 0, 0.4955, 0.9165]], "relaxed_in": "r²SCAN+rVV10", "before_relaxation": {"source": "a calculated one from the Alexandria database", "space_group": "Cmc2_1", "cell": {"a": 4.101, "b": 17.339, "c": 12.771}, "sites": [["Sr", "4a", 0, 0.1024, 0], ["Sr", "4a", 0, 0.1276, 0.3704], ["Cd", "4a", 0, 0.4581, 0.2262], ["U", "4a", 0, 0.2133, 0.6608], ["S", "4a", 0, 0.0609, 0.6136], ["S", "4a", 0, 0.2799, 0.0195], ["S", "4a", 0, 0.3019, 0.3009], ["S", "4a", 0, 0.3657, 0.6777], ["S", "4a", 0, 0.4961, 0.9083]]}}, "notes_on_the_results": {"notes": ["Through its 8 S, Sr1 shares faces with 3 Sr, edges with 3 Sr, 4 Cd and 3 U, and corners with 4 Sr and 3 U. Through its 8 S, Sr2 shares faces with 3 Sr and 1 U, edges with 3 Sr, 2 Cd and 2 U, and corners with 4 Sr, 3 Cd and 2 U. Through its 5 S, Cd shares edges with 6 Sr and 2 U, and corners with 3 Sr, 2 Cd (Cd–S–Cd 111°) and 1 U. Through its 6 S, U shares a face with 1 Sr, edges with 5 Sr, 2 Cd and 2 U, and corners with 5 Sr and 1 Cd.", "The formation energy is relative to fcc Sr (ferromagnetic in r²SCAN+rVV10, unlike the real metal; the moments lower that metal by about 8 meV per Sr atom), hcp Cd, α-U and orthorhombic S₈.", "The gap depends on the magnetic order: on the k-points of the final runs in r²SCAN+rVV10, an order with opposed spins at +10.8 meV per U has a gap about 0.5 eV wider than the given order's.", "The band gap is indirect, from Γ to the zone-boundary point k = (0.5, 0.5, 0). Both edges of the gap belong to the majority spin. The least direct gap within one spin lies at the zone-boundary point k = (0, 1, 0). r²SCAN puts the filled 5f levels of uranium too high and the empty ones too low, so the real gap may be much wider than r²SCAN's. Here k is in the reciprocal axes of the conventional cell.", "Its bands and formation energy have no values with spin–orbit coupling, since the further runs for that didn't find the crystal's gap again, even without the coupling. Those runs have no gap, with the coupling or without it."]}, "run_times": {"relaxation_and_ground_state": ["The learned potential PET-OMat, first guess at the structure, which DFT may not use (18 atoms): 11 s on 4 vCPUs (AMD EPYC).", "r²SCAN+rVV10 single point, 3 runs (18 atoms, 24 k-points): from 35 s (light settings) to 84 s (spin-polarised) on 4 vCPUs (Intel Xeon), summing to 3.0 min.", "r²SCAN+rVV10 single point, 11 runs (spin-polarised): from 12 s (18 atoms, 48 k-points, light settings) to 5.0 min (36 atoms, 72 k-points) on 16 vCPUs (Intel Xeon), summing to 11 min.", "r²SCAN+rVV10 relaxation, 2 runs (spin-polarised): 16 min (18 atoms, 120 k-points, 9 steps) and 60 min (36 atoms, 12 k-points, 5 steps) on 16 vCPUs (Intel Xeon).", "r²SCAN+rVV10 relaxation, with its SCF unconverged (36 atoms, 12 k-points, spin-polarised): 6.2 min on 16 vCPUs (Intel Xeon).", "r²SCAN+rVV10 single point, 2 runs (36 atoms, 48 k-points, spin-polarised): 26 to 46 min each on 16 vCPUs (Intel Xeon).", "r²SCAN+rVV10 single point with band energies, 3 runs (18 atoms, spin-polarised): from 21 s (24 k-points, bands at 15 k-points) to 97 s (144 k-points, bands at 84 k-points) on 16 vCPUs (Intel Xeon), summing to 3.3 min.", "r²SCAN+rVV10+SOC single point with band energies (18 atoms, 24 k-points, bands at 15 k-points): 68 s on 16 vCPUs (Intel Xeon).", "Together these used 46 vCPU-hours."]}}